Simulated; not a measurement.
{"formula": "MnH2C6O4S", "space_group": "C2/c", "property": "lattice thermal conductivity", "of": {"temperature_K": 300}, "method": {"name": "the phonons' Boltzmann equation with three-phonon, four-phonon and isotope scattering but none by spins, and wave-like tunnelling between branches, on forces from r²SCAN+rVV10", "program": "The DFT code, phono3py 4.13 and FourPhonon 1.3, with our own scripts for the force constants", "known_error": "Our test against measurement left out runs that failed such a check."}, "notes": ["An element's sites are numbered in the order in which the structure lists them.", "Wavevectors q are in the reciprocal axes of the conventional cell. After ≡ comes the shortest equivalent one.", "The remaining notes are on the crystal's structure and ground state.", "Without a U, the gap in r²SCAN+rVV10 of a compound with moments on an open d shell can be several times too narrow.", "r²SCAN+rVV10 can choose the wrong magnetic order, or give one to a crystal that really has none."], "caution": "Some of these results are doubtful; see the notes after them.", "values": {"conductivity_W_per_m_K": null}, "structure": {"cell": {"a": 4.562, "b": 26.264, "c": 6.033, "beta": 110.16}, "sites": [["Mn", "4e", 0, 0.2228, 0.25], ["H", "8f", 0.2246, 0.4277, 0.9668], ["C", "8f", 0.071, 0.369, 0.1611], ["C", "8f", 0.1227, 0.4173, 0.0976], ["C", "8f", 0.1399, 0.3248, 0.0345], ["O", "8f", 0.0236, 0.2842, 0.4881], ["O", "8f", 0.1518, 0.1696, 0.0547], ["S", "4e", 0, 0.4624, 0.25]], "relaxed_in": "r²SCAN+rVV10", "starting_structure": "a measured one from the Crystallography Open Database"}, "ground_state": {"method": "r²SCAN+rVV10", "program": "dft", "energy_above_hull_meV_per_atom": 200, "magnetic_order": "antiferromagnetic"}, "notes_on_the_results": {"notes": ["The conductivity isn't settled, since much of the heat would pass by tunnelling between modes, which this method overestimates in a crystal of weakly bound layers, chains or molecules.", "The solution itself came to 1.34 W/(m K), as a mean over directions. That and the figures below may be far off, and count as no values. The force constants were fitted to the forces in 36 randomly displaced supercells, with Born charges found by perturbation theory with PBEsol+U, on the crystal as relaxed in that, with a U of 3.9 eV on Mn.", "By direction, the solution came to 1.75 W/(m K) along a, 0.67 along b and 1.95 along c, and its principal values are 0.67, 1.16 and 2.20. The lowest lies along b. The lowest isn't settled, since much of it is tunnelling between modes, which this method overestimates across weakly bound layers or chains.", "The forces are those of the antiferromagnetic state that was calculated, at 0 K. Its spins then have less symmetry than the crystal, so the fit averages the force constants over their domains, and misses the harmonic forces by 0.4%. Heat that the spins carry is left out, and so is their scattering of phonons. That scattering would lower the lattice's part, above all where the spins are disordered. In our test at 300 K, MnF₂, MnO and MnTe, and NiO and Fe₂O₃ with a U, came out at 0.7 to 1.4 times their measured conductivities, but Cr₂O₃ at 3.4 times.", "The heat capacity is 1.74 MJ/(m³ K). In displacements as large as classical thermal motion's, the cubic forces are 12% of the harmonic ones. The strongest bonds set that figure, which says little of a loosely held atom. Over all the modes, most of which carry little heat, the phonons' widths are on average 3.6% of their frequencies, and would be 1.9% without four-phonon scattering. Four-phonon collisions make 36% of the scattering of those that carry the heat.", "Half of the heat is carried by phonons below 52 cm⁻¹, and nine tenths below 153, in a spectrum that reaches 3241 and whose widest gap runs from 1641 to 3239. Half is carried by free paths of over 8.7 nm, in modes that hold 1.8% of the heat capacity. Half is carried by phonons that are faster than 2.0 km/s, and half by those that live longer than 4.1 ps. These medians follow whichever modes still carry the heat, so more scattering can raise them.", "By frequency, in steps of 25 cm⁻¹ from zero, the shares of the heat are 13, 34, 24, 9, 5, 4, 2, 2 and 2%, with 5% above 225. By branch, counted from the lowest at each wavevector, the first 6 carry 27, 18, 12, 4, 13 and 7%, and the other 78 together 19%.", "These are the 8 modes with the largest shares of the heat on this mesh of 210 wavevectors, each with its number of equivalent wavevectors, its frequency, speed and lifetime, and their joint share: branch 1 at q = (1/7, 1/3, 0), ×4, 23 cm⁻¹, 2.6 km/s, 13 ps, 3.6%; branch 3 at q = (0, 1/3, 0), ×2, 18 cm⁻¹, 4.0 km/s, 32 ps, 3.2%; branch 1 at q = (1/7, 1/3, −1/5), ×4, 27 cm⁻¹, 2.1 km/s, 12 ps, 2.3%; branch 1 at q = (0, 1/3, 0), ×2, 6 cm⁻¹, 1.4 km/s, 170 ps, 2.3%; branch 1 at q = (1/7, 0, 0), ×2, 17 cm⁻¹, 2.3 km/s, 17 ps, 2.1%; branch 1 at q = (1/7, 2/3, −1/5), ×4, 30 cm⁻¹, 2.1 km/s, 11 ps, 1.6%; branch 2 at q = (0, 1/3, 1/5), ×4, 31 cm⁻¹, 2.2 km/s, 7.7 ps, 1.6%; branch 1 at q = (0, 0, 1/5), ×2, 25 cm⁻¹, 2.4 km/s, 10 ps, 1.5%. The modes nearest Γ also stand for the longer waves that the mesh misses, so their shares, and those of the lowest frequencies, depend on the mesh. The four-phonon rates are sampled at random, so the lifetime and share of a mode that is scattered mostly that way can be far off.", "It would be 75% higher without four-phonon scattering, the same with one isotope of each element, and the same by relaxation times. The rise without four-phonon scattering is more than those collisions' share suggests, partly since it rests on modes with little other scattering, which are sampled coarsely. Tunnelling between modes gives 20% of it, or 0.27 W/(m K), which is left out of the shares of the heat above. Our own correction for the longest sound waves, which phono3py's mesh samples poorly, gives 6% of the conductivity. In grains of 100 nm, whose walls scatter every phonon, it is 1.21 W/(m K), or 90% as much. That includes 0.28 W/(m K) of tunnelling, which was calculated again with the walls' scattering added to the modes' widths. Of the heat in those grains, tunnelling aside, half is carried below 57 cm⁻¹ and nine tenths below 177, and the lowest three branches carry 53%. Tunnelling isn't calculated again for the mean values without four-phonon scattering and with one isotope of each element, but is held at 0.27 W/(m K).", "By the fitted force constants, the lowest optical mode at Γ is 36 cm⁻¹, with 58% of its kinetic energy on S, 15% on C (12% on C2), 14% on O and 12% on Mn; and the lowest mode of the waves that double the cell, at the zone-boundary point q = (1, 0, 0) ≡ (0, 1, 0), is 14 cm⁻¹, with 35% of its kinetic energy on O (18% on O1 and 18% on O2), 30% on Mn and 29% on C (12% on C3 and 10% on C1). Under 40 cm⁻¹ the fit can be off by tens of cm⁻¹, and can hide a weak instability. A mode can be low because its atoms are heavy, so these shares needn't show which atom is held most loosely.", "The widths and the four-phonon share may be too high, and the conductivity too low, since the crystal has stiff bonds, with phonons up to 3241 cm⁻¹, and where such bonds swing, as in a molecular ion, this method can overstate four-phonon scattering. Hydrogen's zero-point motion is large, and its effect on the force constants is left out. In our test, r²SCAN gave LiH 1.5 times its measured conductivity, and NaH 3 times a pressed pellet's.", "In its harmonic spectrum, by frozen waves, a mode at Γ or on the zone's boundary is too soft, beside the calculation's noise, to be sure of its frequency or that it's real."]}, "run_times": {"this_property": ["Drawing of randomly displaced supercells: 4 s on 4 vCPUs (AMD EPYC).", "r²SCAN+rVV10 single point, 40 runs (spin-polarised): from 11 s (224 atoms, 1 k-point) to 70 s (168 atoms, 4 k-points) on 16 vCPUs, summing to 22 min.", "PBEsol+U single point (56 atoms, 18 k-points, spin-polarised): 18 s on 16 vCPUs (AMD EPYC).", "PBEsol+U relaxation, 2 runs (56 atoms, spin-polarised): 42 s (18 k-points, 11 steps) and 51 s (72 k-points, 2 steps) on 16 vCPUs (AMD EPYC).", "PBEsol+U single point with band energies, 3 runs (56 atoms, 72 k-points, spin-polarised): from 48 s (bands at 15 k-points) to 83 s (bands at 46 k-points) on 16 vCPUs (AMD EPYC), summing to 3.4 min.", "PBEsol+U DFPT permittivity and Born charges with their ground state (56 atoms, 18 k-points, further k-points of its own for the field's response, spin-polarised): 74 s on 16 vCPUs (AMD EPYC).", "phono3py and FourPhonon, phonon Boltzmann transport with three-phonon scattering and randomly sampled four-phonon processes, after a fit of force constants to given forces (28 atoms, 210 three-phonon q-points): 11 min on 16 vCPUs (AMD EPYC).", "Together these used 11 vCPU-hours."]}}